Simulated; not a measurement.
{"formula": "Cu2ZnGeSe4", "space_group": "I-4", "property": "relaxed structure and ground state", "method": {"name": "optB88-vdW", "program": "VASP 6.6.1", "in_general": "The crystal is relaxed with density functional theory in VASP, a plane-wave PAW code, using optB88-vdW, a nonlocal van der Waals functional, with spin. DFT starts from a learned potential's guess (PET-MAD or PET-OMat) where that lies near the starting structure, and from the starting structure too where the guess goes far. A few collinear magnetic orders are tried wherever a moment survives, and the relaxation keeps the starting symmetry unless such an order lowers it. All this is at 0 K, for perfectly ordered crystals, without zero-point energy, spin–orbit coupling or a Hubbard U. VASP gives the energies, forces and stresses, and our own optimiser moves the atoms and the cell, with the stress corrected for the finite cutoff."}, "values": {"volume_Å3_per_atom": 22.57, "density_g_per_cm3": 5.34, "formation_energy_eV_per_atom": -0.361, "band_gap_eV": 0.0, "magnetic_order": "none"}, "structure": {"cell": {"a": 5.669, "c": 11.239}, "sites": [["Cu", "2a", 0, 0, 0], ["Cu", "2c", 0, 0.5, 0.25], ["Zn", "2b", 0, 0, 0.5], ["Ge", "2d", 0, 0.5, 0.75], ["Se", "8g", 0.2443, 0.2465, 0.1249]], "relaxed_in": "optB88-vdW", "starting_structure": "a calculated one from the Open Quantum Materials Database", "before_relaxation": {"space_group": "I-4", "cell": {"a": 5.679, "c": 11.235}, "sites": [["Cu", "2a", 0, 0, 0], ["Cu", "2c", 0, 0.5, 0.25], ["Zn", "2b", 0, 0, 0.5], ["Ge", "2d", 0, 0.5, 0.75], ["Se", "8g", 0.2434, 0.2463, 0.1252]]}}, "notes_on_the_results": {"notes": ["Relaxed Cu₂ZnGeSe₄: space group I-4, 8 atoms in the primitive cell, 22.57 Å³ per atom, 5.34 g/cm³", "Neighbours: Cu1 has 4 Se at 2.42 Å [CuSe₄ tetrahedron]. Cu2 has 4 Se at 2.44 Å [CuSe₄ tetrahedron]. Zn has 4 Se at 2.48 Å [ZnSe₄ tetrahedron]. Ge has 4 Se at 2.46 Å [GeSe₄ tetrahedron]. Se has 2 Cu at 2.42 and 2.44 Å, 1 Ge at 2.46 Å and 1 Zn at 2.48 Å. The shortest Cu–Cu distance is 3.99 Å, Cu–Zn 3.99 Å, Cu–Ge 3.99 Å and Zn–Ge 3.99 Å.", "Formation energy: −0.361 eV per atom, from fcc Cu (space group Fm-3m), hcp Zn (space group P6_3/mmc), Ge (space group Fd-3m) and trigonal Se (space group P3_121).", "Magnetism: no moments. No lower state came from starting with parallel spins.", "Band gap (optB88-vdW): none, or under 0.05 eV, as the valence and conduction bands touch or nearly do. They are at most 0.01 eV apart, and the search goes no further. The density of states at the Fermi level, averaged over about 0.1 eV, is under 0.02 per eV per atom."]}, "run_times": {"this_calculation": ["The learned potential PET-MAD, first guess at the structure, which DFT may not use (8 atoms): 13 s on 4 vCPUs (AMD EPYC).", "VASP, optB88-vdW single point, 4 runs (8 atoms): from 32 s (32 k-points, spin-polarised, light settings) to 77 s (128 k-points, spin-polarised, light settings) on 16 vCPUs, summing to 3.6 min.", "The learned potential PET-OMat, finite-difference Hessian to precondition DFT's relaxation (8 atoms): 11 s on 4 vCPUs (Intel Xeon).", "VASP, optB88-vdW relaxation (8 atoms, 128 k-points, 3 steps): 2.3 min on 16 vCPUs (Intel Xeon).", "VASP, optB88-vdW single point with band energies (8 atoms, 245 k-points, bands at 507 k-points): 5.2 min on 16 vCPUs (Intel Xeon).", "Together these used 3.0 vCPU-hours."]}}